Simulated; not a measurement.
{"formula": "BaTe", "space_group": "Fm-3m", "property": "an insulator's optical gap, which is its quasiparticle gap less the exciton's binding", "method": {"name": "G₀W₀ with the Bethe–Salpeter equation, starting from the crystal as relaxed in r²SCAN+rVV10", "program": "dft", "as_run": ["Optical gap by G₀W₀ and the Bethe–Salpeter equation, in the DFT code, from r²SCAN's states on its structure from r²SCAN+rVV10. Spin–orbit coupling, phonons and the ions' screening are left out."], "by_quantity": ["optical gap: G₀W₀ and the Bethe–Salpeter equation, for the lowest exciton, which may be dark or indirect; estimated for the indirect exciton, with the direct one at 3.24 eV"], "in_general": "The lowest singlet exciton's binding energy is taken off G₀W₀'s gap from r²SCAN, which copper can make 1 eV too low. Spin–orbit coupling, phonons and the ions' screening are left out. The result missed 45 measured optical gaps above 3 eV by 0.4 eV on average, against HSE06's 0.8. It was 0.3 eV too high in d⁰ and f⁰ oxides under 5 eV, probably partly because our basis is incomplete, and averaged 0.3 too low above 5 eV. The DFT code calculates the quasiparticle levels and solves the equation. Our own scripts extrapolate both in k-points and basis, subtract the binding from the gap, and use the Wannier–Mott formula for an exciton that is too wide.", "caveats": ["No parameter was fitted to measurement, but r²SCAN is G₀W₀'s usual start here because it came nearest to measured gaps in tests, which may have included this crystal."]}, "notes": ["Optical gap by G₀W₀ and the Bethe–Salpeter equation, in the DFT code, from r²SCAN's states on its structure from r²SCAN+rVV10. Spin–orbit coupling, phonons and the ions' screening are left out."], "structure": {"cell": {"a": 7.016}, "sites": [["Ba", "4a", 0, 0, 0], ["Te", "4b", 0.5, 0.5, 0.5]], "relaxed_in": "r²SCAN+rVV10", "starting_structure": "a measured one from the Crystallography Open Database"}, "values": {"optical_gap_by_G₀W₀_and_the_Bethe–Salpeter_equation_in_eV": "2.84 (estimated for the indirect exciton, with the direct one at 3.24 eV)", "energy_of_the_lowest_direct_exciton_by_G₀W₀_and_the_Bethe–Salpeter_equation_in_eV": 3.24, "excess_of_the_least_direct_gap_over_the_band_gap_by_G₀W₀_before_the_exciton_in_eV": 0.41, "binding_energy_of_the_exciton_that_the_optical_gap_counts_in_eV": 0.19, "band_gap_by_G₀W₀_before_the_exciton_in_eV": 3.03, "is_found_to_have_a_dark_or_weak_lowest_exciton_with_no_bright_line_within_0.4_eV_(counted_as_no_if_its_brightness_isn't_calculated)": false}, "notes_on_the_results": {"notes": ["Band gap by G₀W₀: 3.03 eV, indirect, from Γ to X. The least direct gap is 3.43 eV, at X.", "On r²SCAN's bands, all moved by one shift, the equation binds the lowest singlet exciton by 0.20 eV below the least direct gap, with an electronic permittivity of 4.73 in the random-phase approximation, after numerical corrections to the 0.22 and 0.21 eV that meshes of 1000 and 1728 k-points give. G₀W₀'s own levels, by a run on a coarse mesh, hardly change that.", "The lowest singlet (3 states alike) is dark, with an oscillator strength under 0.0001 per nm³. It sets the optical gap all the same, since it can still absorb a little, by itself or with a phonon. The first bright line lies about 11 meV above it.", "Optical gap: 2.84 eV, with a numerical error of about 0.06 eV. That is an estimate of the indirect exciton's energy. Only the direct exciton is calculated, which lies at 3.24 eV, and the indirect one is taken to be bound as strongly. Light makes an indirect exciton only with a phonon, so absorption begins weakly.", "Spin–orbit coupling narrows r²SCAN's gap by 0.26 eV, which isn't included."], "on_the_method": {"caveats": ["Optical gap: 2.84 eV, with a numerical error of about 0.06 eV. That is an estimate of the indirect exciton's energy."], "uncertainty_of_the_calculation": {"optical gap": "0.06 eV"}}}, "run_times": {"this_calculation": ["G₀W₀@r²SCAN quasiparticle energies with their ground state, 7 runs (2 atoms): from 2 s (2×2×2 k-mesh, 209 bands, 100 eV screening cutoff) to 2.1 min (2×2×2 k-mesh, 1,581 bands, 400 eV screening cutoff) on 4 vCPUs (AMD EPYC), summing to 3.3 min.", "r²SCAN+rVV10 single point with band energies (2 atoms, 5×5×5 k-mesh, bands at 9 k-points): 2 s on 4 vCPUs (AMD EPYC).", "r²SCAN single point, 2 runs (2 atoms): 2 s (5×5×5 k-mesh) and 4 s (432 k-points) on 4 vCPUs.", "r²SCAN single point with band energies, 6 runs (2 atoms): from 1 s (432 k-points, bands at 1 k-point) to 3 s (5×5×5 k-mesh, bands at 12 k-points) on 4 vCPUs, summing to 12 s.", "r²SCAN DFPT permittivity and Born charges with their ground state (2 atoms, 7×7×7 k-mesh, 8×8×8 k-mesh for the field's response in a reduced basis, 12×12×12 k-mesh for the sum of the electric susceptibility): 25 s on 4 vCPUs (AMD EPYC).", "BSE@r²SCAN singlet and triplet excitons with their ground state and RPA screening, 5 runs (2 atoms): from 5 s (4×4×4 k-mesh, 4 valence and 14 conduction bands, 226 empty bands in the screening, 110 eV screening cutoff) to 9.7 min (12×12×12 k-mesh, 3 valence and 4 conduction bands, 69 empty bands in the screening, 50 eV screening cutoff) on 16 vCPUs (AMD EPYC), summing to 11 min.", "BSE@G₀W₀@r²SCAN singlet exciton with its quasiparticle energies and ground state (2 atoms, 4×4×4 k-mesh, 3 valence and 4 conduction bands, 196 empty bands in the screening, 100 eV screening cutoff): 35 s on 16 vCPUs (AMD EPYC).", "r²SCAN+SOC single point with band energies (2 atoms, 5×5×5 k-mesh, with a search for the band edges over many further k-points): 8 s on 4 vCPUs (AMD EPYC).", "Together these used 3.3 vCPU-hours."]}}